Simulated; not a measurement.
{"formula": "CaInMoF6", "space_group": "P-31c", "property": "refractive index and optical absorption", "method": {"name": "r²SCAN+U by independent particles, moved to HSE06's gap, without excitons, local fields, phonons or spin–orbit coupling", "program": "dft", "known_error": "We have no test on magnets, and in our tests on 54 other crystals with direct gaps over 1.2 eV, it missed the refractive index measured below the gap by 3% on average."}, "notes": ["In a magnet one shift for all transitions is crude, and those within an ion's own shell, which colour many such crystals, are missing.", "Spin–orbit coupling, which is left out, may change the gap and this spectrum.", "The onsets share the error of HSE06's gap. In our one test on a magnet of a 4d or 5d metal HSE06's gap was about 2 eV wider than the measured one, and in 44 magnetic insulators of 3d metals it missed by 0.7 eV on average.", "The remaining notes are on the crystal's structure and ground state.", "The gap in r²SCAN+U may be too narrow, but a U on Mo or W can also open a gap in a crystal that is really a metal.", "r²SCAN+U can choose the wrong magnetic order, or give one to a crystal that really has none."], "caution": "The crystal's structure or ground state is in some doubt; see the notes after the results.", "structure": {"cell": {"a": 5.905, "c": 11.023}, "sites": [["Ca", "2c", "1/3", "2/3", 0.25], ["In", "2b", 0, 0, 0], ["Mo", "2d", "2/3", "1/3", 0.25], ["F", "12i", 0.0244, 0.3808, 0.6505]], "relaxed_in": "r²SCAN+U (U = 2.7 eV on Mo)", "starting_structure": "a calculated one from the Alexandria database"}, "values": {"refractive_index_at_long_wavelengths": 1.63, "electronic_permittivity": 2.67, "refractive_index_at_589_nm": 1.67, "refractive_index_at_589_nm_by_polarisation": {"across c": 1.68, "along c": 1.66}, "birefringence_at_long_wavelengths": 0.021, "birefringence_at_589_nm": 0.022, "abbe_number": 21, "onset_of_direct_absorption_at_1_per_μm_eV": 4.12, "onset_above_band_gap_eV": 0.13, "onset_of_direct_absorption_at_10_per_μm_eV": 4.7, "direct_absorption_at_589_nm_per_μm": 0, "efficiency_of_an_ideal_solar_cell_0.5_μm_thick_by_direct_absorption_percent": 0.0}, "ground_state": {"method": "r²SCAN+U", "program": "dft", "energy_above_hull_meV_per_atom": 93, "magnetic_order": "ferromagnetic", "kind_of_order_is_decided_in_this_method": false}, "notes_on_the_results": {"notes": ["Every transition is moved up by 0.20 eV, which makes the least direct gap 4.10 eV, as in HSE06. The band gap in HSE06 is 4.00 eV, and without phonons nothing is absorbed between the two.", "The transition across r²SCAN+U's least direct gap, at M, is weak: its Kane energy 2|p|²/m is 0.66 eV, as a mean over polarisations (0.99 across c and 0.00 along c). The first transition at that point whose mean Kane energy is 1 eV or more lies 0.70 eV higher.", "Some polarisation reaches 1 per μm at 4.11 eV, and at 4.49 eV all of them do, a spread of 0.38 eV. By axis, it is first reached at 4.11 eV across c and 4.49 eV along c.", "Up to 11 eV, the mean ε₂, smoothed, has peaks of 3.4 at 5.4 eV, 2.8 at 6.1 eV and 3.3 at 9.0 eV.", "The remaining notes are on the crystal's structure and ground state.", "The lowest calculated mixture of competing phases rests on the fitted energy of Mo, with which that metal's compounds are usually off by 0.1 eV for each of its atoms, and seldom by over 0.3. Alloys and other metal-rich compounds of Mo are left out in r²SCAN+U, and one of them might lower the mixture.", "The magnetic order is undecided, since the lowest states are too close to rank with confidence.", "The gap depends on the order: in r²SCAN+U and on the same k-points, another state, with opposed spins and no net moment, has a gap that is 0.25 eV wider."]}, "run_times": {"this_property": ["HSE06 single point with band energies (18 atoms, 32 k-points, bands at 1 k-point, spin-polarised): 52 s on 16 vCPUs (AMD EPYC).", "PBEsol+U single point (18 atoms, 12 k-points, spin-polarised): 9 s on 4 vCPUs (AMD EPYC).", "HSE06 single point (18 atoms, 32 k-points, spin-polarised): 94 s on 16 vCPUs (AMD EPYC).", "r²SCAN+U single point with independent-particle optics, 2 runs (18 atoms, 150 k-points, spin-polarised): 30 s (1 k-point for the optics, 56 empty bands) and 6.8 min (86 empty bands) on 16 vCPUs (AMD EPYC).", "Together these used 2.6 vCPU-hours."]}}